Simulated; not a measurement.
{"formula": "Ag2NiCl6", "space_group": "Pnnm", "property": "relaxed structure and formation energy", "method": {"name": "r²SCAN+U (U = 2.4 eV on Ni)", "program": "dft", "known_error": "On oxides and halides with a U in our tests, it missed measured formation enthalpies by 0.03 eV per atom and volumes by 1% on average. Its competing phases and elements may have used any of our builds. Put on one zero, their energies agreed within 0.13 meV per atom in nine of ten, but about one magnetic run in fifty ended in another state."}, "notes": ["A learned potential took the relaxation's first steps, and DFT finished it. No distortion of lower symmetry was looked for, except any that an order of spins or orbitals brings, so the crystal may be unstable against one.", "The hull is built from a list of measured and predicted phases of these elements, in the same method. Most of those were relaxed by a learned potential and then loosely by DFT, which in a few left the potential's cell as it was.", "The energies of the metals with a U, and of O₂, F₂ and Cl₂, each have a shift that is fitted to measured formation enthalpies.", "The states at the Fermi level are averaged over about 0.1 eV.", "A label such as Cl1 counts that element's sites, in the structure's order.", "The formation energy is relative to fcc Ag, Ni's fitted energy and Cl₂'s fitted energy.", "Our list of phases has no other structure of this formula, so none was compared.", "r²SCAN+U can choose the wrong magnetic order, or give one to a crystal that really has none."], "caution": "Some of these results are doubtful; see the notes after them.", "values": {"formation_energy_eV_per_atom": -0.646, "energy_above_hull_meV_per_atom": 41, "band_gap_eV": 0.0, "states_at_fermi_level_per_eV_per_atom": 0.38, "unenhanced_sommerfeld_coefficient_mJ_per_K2_per_mol_of_atoms": 0.9, "density_g_per_cm3": 3.97, "volume_Å3_per_atom": 22.64, "magnetic_order": "antiferromagnetic", "kind_of_order_is_decided_in_this_method": true, "net_moment_μB_per_formula_unit": 0.0, "dimensions_of_bonding": 3, "is_polar": false, "nearest_neighbours_Å": {"Ni–Cl": 2.34, "Ag–Cl": 2.44}, "neighbours": {"Ag": "6 Cl (2 at 2.44, 2 at 2.66 and 2 at 2.68 Å) [AgCl₆ octahedron, angles 82 to 95°]", "Ni": "6 Cl (2 at 2.34 and 4 at 2.46 Å) [NiCl₆ octahedron]", "Cl1": "1 Ni at 2.34 Å and 2 Ag at 2.66 Å", "Cl2": "2 Ag at 2.44 and 2.68 Å and 1 Ni at 2.46 Å"}, "shortest_distances_of_other_pairs_Å": {"Ag–Ni": 3.66, "Ag–Ag": 3.79}, "lowest_mixture_of_other_formulas": [{"formula": "AgCl2", "space_group": "C2/m", "share_of_atoms": 0.667, "formation_energy_eV_per_atom": -0.508, "structure_is_by_analogy": true}, {"formula": "NiCl2", "space_group": "R-3m", "share_of_atoms": 0.333, "formation_energy_eV_per_atom": -1.044, "structure_is_from": "the Materials Project"}], "energy_above_that_mixture_meV_per_atom": 41}, "structure": {"cell": {"a": 5.964, "b": 6.255, "c": 10.924}, "sites": [["Ag", "4e", 0, 0, 0.1734], ["Ni", "2c", 0, 0.5, 0], ["Cl", "4g", 0.2347, 0.1992, 0], ["Cl", "8h", 0.2249, 0.6747, 0.1606]], "relaxed_in": "r²SCAN+U (U = 2.4 eV on Ni)", "before_relaxation": {"source": "a calculated one from the Open Quantum Materials Database", "space_group": "Pnnm", "cell": {"a": 6.061, "b": 6.516, "c": 10.72}, "sites": [["Ag", "4e", 0, 0, 0.1864], ["Ni", "2c", 0, 0.5, 0], ["Cl", "4g", 0.2025, 0.2117, 0], ["Cl", "8h", 0.2225, 0.6396, 0.1508]]}}, "notes_on_the_results": {"notes": ["Through its 6 Cl, Ag shares edges with 1 Ag and 2 Ni, and corners with 4 Ag (Ag–Cl–Ag 130°) and 2 Ni. Through its 6 Cl, Ni shares edges with 4 Ag, and corners with 4 Ag.", "The relaxed crystal is itself among the listed phases, one from OQMD.", "Occupations of the d shells' natural orbitals, out of 1 for each spin, with U = 2.4 eV on Ni: Ni, majority 1.00 × 3, 0.99 × 2 and minority 1.00 × 3, 0.19, 0.15.", "The electrons with a U may settle in several states, and this is the lowest that a search found in this cell.", "The crystal comes out as a metal with its U, which suits insulators: a U favours moments, and an order of charges or orbitals that would open a gap can be missed."]}, "run_times": {"relaxation_and_ground_state": ["The learned potential PET-OMat, first guess at the structure, which DFT may not use (18 atoms): 9 s on 4 vCPUs (Intel Xeon).", "r²SCAN+U single point, 5 runs (18 atoms): from 23 s (18 k-points, spin-polarised, light settings) to 37 s (24 k-points, spin-polarised) on 4 vCPUs (Intel Xeon), summing to 2.6 min.", "r²SCAN+U single point, 27 runs (spin-polarised): from 15 s (18 atoms, 64 k-points, light settings) to 59 s (36 atoms, 32 k-points, light settings) on 16 vCPUs, summing to 14 min.", "r²SCAN+U search for the lowest filling of the orbitals, 2 runs (18 atoms, 8 k-points, spin-polarised, light settings): 41 s each on 4 vCPUs (Intel Xeon).", "r²SCAN+U relaxation (18 atoms, 90 k-points, spin-polarised, 8 steps): 57 s on 16 vCPUs (Intel Xeon).", "r²SCAN+U single point with band energies (18 atoms, 216 k-points, bands at 201 k-points, spin-polarised): 87 s on 16 vCPUs (Intel Xeon).", "Together these used 4.8 vCPU-hours."]}}